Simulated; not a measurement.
{"formula": "Ba3AlAs3", "space_group": "Pnma", "property": "relaxed structure and formation energy", "method": {"name": "r²SCAN+rVV10", "program": "dft"}, "notes": ["A learned potential took the relaxation's first steps, and DFT finished it. No distortion of lower symmetry was looked for, except any that an order of spins or orbitals brings, so the crystal may be unstable against one.", "The hull is built from a list of measured and predicted phases of these elements, in the same method. Most of those were relaxed by a learned potential and then loosely by DFT, which in a few left the potential's cell as it was.", "A label such as Ba1 counts that element's sites, in the structure's order.", "The formation energy is relative to bcc Ba, fcc Al and grey As."], "caution": "Some of these results are doubtful; see the notes after them.", "values": {"formation_energy_eV_per_atom": -1.254, "energy_above_hull_meV_per_atom": 35, "cohesive_energy_eV_per_atom": 4.05, "band_gap_eV": 0.71, "gap_is_direct": true, "least_direct_gap_eV": 0.71, "density_g_per_cm3": 4.94, "volume_Å3_per_atom": 31.9, "magnetic_order": "none", "dimensions_of_bonding": 3, "is_polar": false, "nearest_neighbours_Å": {"Al–As": 2.48, "Ba–As": 3.19}, "neighbours": {"Ba1": "6 As at 3.22 to 3.50 Å [BaAs₆ octahedron, angles 77 to 96°]", "Ba2 and Ba3": "5 As at 3.19 to 3.45 Å [distorted BaAs₅ square pyramid; more As from 4.08 Å]", "Al": "4 As (1 at 2.48, 1 at 2.53 and 2 at 2.68 Å) [AlAs₄ tetrahedron, angles 108 to 115°]", "As1": "2 Al at 2.68 Å (115° apart) and 5 Ba (1 at 3.22, 1 at 3.43 and 3 at 3.45 Å)", "As2": "1 Al at 2.48 Å and 5 Ba (2 at 3.19, 1 at 3.22 and 2 at 3.26 Å)", "As3": "1 Al at 2.53 Å and 6 Ba (2 at 3.21, 2 at 3.33 and 2 at 3.50 Å)"}, "shortest_distances_of_other_pairs_Å": {"Ba–Al": 3.48, "Ba–Ba": 3.84}, "lowest_mixture_of_other_formulas": [{"formula": "Ba3Al2As4", "space_group": "Pnma", "share_of_atoms": 0.643, "formation_energy_eV_per_atom": -1.187, "structure_is_from": "the Materials Project"}, {"formula": "Ba3As2", "space_group": "I-42d", "share_of_atoms": 0.357, "formation_energy_eV_per_atom": -1.353, "structure_is_by_analogy": true}], "energy_above_that_mixture_meV_per_atom": -7}, "measured": ["Measured on Ba3AlAs3 (orthorhombic, Cmce): density 4.87 g/cm³ (200 K, from X-ray cell).", "Measured on Ba3AlAs3 (Cmce): volume 32.33 Å³/atom (200 K, diffraction)."], "structure": {"cell": {"a": 13.871, "b": 4.534, "c": 14.203}, "sites": [["Ba", "4c", 0.0851, 0.25, 0.1058], ["Ba", "4c", 0.2768, 0.25, 0.3009], ["Ba", "4c", 0.3686, 0.25, 0.9969], ["Al", "4c", 0.0591, 0.25, 0.7061], ["As", "4c", 0.032, 0.25, 0.342], ["As", "4c", 0.0829, 0.25, 0.8792], ["As", "4c", 0.224, 0.25, 0.6292]], "relaxed_in": "r²SCAN+rVV10", "before_relaxation": {"source": "a guess, made by putting other elements into another crystal's structure, and relaxing or resizing it with learned potentials", "space_group": "Pnma", "cell": {"a": 13.935, "b": 4.559, "c": 14.377}, "sites": [["Ba", "4c", 0.0889, 0.25, 0.1042], ["Ba", "4c", 0.281, 0.25, 0.3008], ["Ba", "4c", 0.3725, 0.25, 0.9997], ["Al", "4c", 0.054, 0.25, 0.7068], ["As", "4c", 0.037, 0.25, 0.3413], ["As", "4c", 0.0783, 0.25, 0.878], ["As", "4c", 0.2195, 0.25, 0.6309]]}}, "notes_on_the_results": {"notes": ["Through its 6 As, Ba1 shares a face with 1 Ba, edges with 6 Ba and 2 Al, and corners with 11 Ba (Ba–As–Ba 110 to 163°) and 3 Al. Through its 5 As, Ba2 shares a face with 1 Ba, edges with 4 Ba and 2 Al, and corners with 11 Ba (Ba–As–Ba 73 to 163°) and 2 Al. Through its 5 As, Ba3 shares edges with 6 Ba and 3 Al, and corners with 10 Ba (Ba–As–Ba 73 to 155°) and 2 Al. Through its 4 As, Al shares edges with 7 Ba, and corners with 7 Ba and 2 Al (Al–As–Al 115°).", "The crystal lies 35 meV per atom above another structure of this formula, a measured one (COD 1540502) in space group Cmce. That structure has a formation energy of −1.289 eV per atom and 32.4 Å³ per atom, and is listed with 28 atoms in its primitive cell. On its own mesh of k-points, that structure's gap is 0.9 eV in r²SCAN+rVV10 (a full calculation, which looks between those k-points, may find it up to 1 eV narrower, or closed).", "The relaxed crystal is itself among the listed phases, one built by analogy with a form of Ba₃InAs₃.", "No moments survive from a start with parallel spins.", "The band gap is direct, at Γ.", "At its size, the gap in r²SCAN+rVV10 is typically 20 to 40% too narrow, by our tests, and can be under half the real one."], "on_the_method": {"known_error": "On compounds with a large volume per atom in our tests, it missed measured formation enthalpies by 0.06 eV per atom and volumes by 1.7% on average. Its competing phases and elements may have used any of our builds. Put on one zero, their energies agreed within 0.13 meV per atom in nine of ten, but about one magnetic run in fifty ended in another state."}}, "run_times": {"relaxation_and_ground_state": ["The learned potential PET-MAD, first guess at the structure, which DFT may not use (28 atoms): 10 s on 4 vCPUs (AMD EPYC).", "r²SCAN+rVV10 single point, 2 runs (28 atoms): 26 s (60 k-points) and 29 s (12 k-points, spin-polarised) on 16 vCPUs (Intel Xeon).", "r²SCAN+rVV10 relaxation (28 atoms, 24 k-points, 6 steps): 20 s on 16 vCPUs (Intel Xeon).", "r²SCAN+rVV10 single point with band energies, 2 runs (28 atoms, 32 k-points): 16 s (bands at 4 k-points) and 48 s (bands at 62 k-points) on 16 vCPUs (Intel Xeon).", "Together these used 38 vCPU-minutes."]}}